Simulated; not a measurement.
{"conductor": "MoP (WC type)", "space_group": "P-6m2 (187)", "shape": "a free-standing (10-10) film whose faces are the two unlike sides of one cut, with the upper ending in P", "atoms_in_the_bare_cut's_repeat": "Mo3P3", "nominal_thickness_nm_at_r²SCAN's_lattice": 0.84, "series": ["The (10-10) films of MoP (WC type) whose faces are the two unlike sides of one cut, with the upper ending in P"], "about": "The ballistic conductance counts the channels that are open along the current, with the atoms at rest. It's the most that this perfect periodic structure could pass, with ideal contacts, and isn't a resistivity: a real line conducts far less once it's longer than a mean free path, and roughness can scatter its surface's states most.", "method": "Plane-wave PAW DFT in VASP, in r²SCAN, PBEsol, RPBE and PBEsol+SOC, at 450 eV, with the datasets P and Mo_pv, about 15 Å of vacuum and no dipole correction. The structure is r²SCAN's, and in PBEsol and RPBE it's scaled evenly to that method's own bulk volume, without being relaxed again. PBEsol+SOC adds spin–orbit coupling to PBEsol's converged potential, without further self-consistency. The self-consistent run, which gives the work function, has a Gaussian smearing of 0.06 eV, and k-points that span 60 Å or more. In its fixed potential we took the bands and their slopes at 1666 k-points in r²SCAN, on a mesh that is 3 times as fine near the Fermi level. Our own script then continued each level linearly across its cell of that mesh, found the chemical potential at 300 K, and averaged the number of open channels over the electrons' energies. The bulk's values are calculated likewise, along the same direction. The nominal thickness is that of a layer that holds the conductor's atoms at the bulk's mean volume for an atom. The excess energy is at 0 K, over as much of the bulk crystal as its atoms make. 1 fΩ m² is 10⁻¹⁵ Ω m², and one quantum is 77.5 µS.", "structure_found_by": "It's a flat cut through the crystal. It keeps r²SCAN's bulk lattice along its plane, in the shortest repeat. PBEsol relaxed all its atoms, both as cut and from a shaken start with no symmetry. The shaken one ended no lower, to within 4 meV, so r²SCAN then relaxed the other. Longer repeats and other packings weren't searched, so it needn't be the lowest form, and a real film might reconstruct or break up. r²SCAN's relaxation has 0.1 eV of smearing, and k-points that span 40 Å or more. With those it also tried a start with parallel moments and one with mixed signs. No moment of 0.1 μB stayed that lowers the cell by 3 meV, so the final runs start with no spin.", "tests": "Our sums gave free electrons' exact conductance within 1% in one, two and three dimensions, but they can miscount at a node or a small gap, usually upwards, unless the mesh there is very fine. Several metals' bulk conductances are within about 1% of those that a second code, our DFT code, gave by another method, and CoSi's and CuAl2's within 3%. A finer mesh moved most tested bulks' by at most about 1%. In seven films, of Cu, Ru, Mo, NiAl, MoP, CoSi and NbAs, a cutoff of 600 eV, 5 Å more vacuum, denser k-points or a finer mesh for the bands moved r²SCAN's conductance by at most 1.1%, its excess energy by 0.4% and its work function by 0.03 eV (0.7%). ", "lab_check": "The conductance hasn't been checked against measurements. The work functions missed our check, on 24 clean faces of ten elements, in films of 1.5 nm or more, against Derry, Kern and Worth's recommended values (as arXiv:1902.07811 quotes them). On average r²SCAN's were 0.28 eV (5.9%) off, PBEsol's 0.20 eV (4.2%) and RPBE's 0.41 eV (8.7%), mostly too low, where our mark was 5%. Their changes between faces were 38 to 43% off, against a mark of 35%, though about 89% had the right sign.", "results": {"r²SCAN": {"ballistic_conductance_along": {"[0001]": {"in_quanta_of_2e2_over_h_per_nm_of_width": 8.1, "per_area_of_the_cross_section_per_fOhm_m2": 0.746, "the_bulk's_per_fOhm_m2": 0.734, "over_the_bulk's": 1.02, "quanta_with_the_chemical_potential_shifted_by_eV": {"-0.2": 8.53, "-0.1": 9.34, "+0.1": 6.66, "+0.2": 5.22}, "conductivity_over_the_bulk's_if_all_states_had_one_lifetime": 0.526}, "[1-210]": {"in_quanta_of_2e2_over_h_per_nm_of_width": 7.6, "per_area_of_the_cross_section_per_fOhm_m2": 0.701, "the_bulk's_per_fOhm_m2": 0.6, "over_the_bulk's": 1.17, "quanta_with_the_chemical_potential_shifted_by_eV": {"-0.2": 6.78, "-0.1": 7.26, "+0.1": 7.92, "+0.2": 6.84}, "conductivity_over_the_bulk's_if_all_states_had_one_lifetime": 0.65}}, "density_of_states_at_the_chemical_potential_per_eV_and_atom_of_the_conductor": 0.774, "the_bulk's_density_of_states": 0.369, "mean_of_the_two_faces'_work_functions_eV": 4.74, "excess_energy_eV_per_atom": 0.495, "excess_energy_per_nominal_surface_J_m2": 2.31}, "PBEsol": {"lengths_scaled_by": 0.993, "ballistic_conductance_along": {"[0001]": {"in_quanta_of_2e2_over_h_per_nm_of_width": 8.8, "per_area_of_the_cross_section_per_fOhm_m2": 0.817, "the_bulk's_per_fOhm_m2": 0.758, "over_the_bulk's": 1.08, "quanta_with_the_chemical_potential_shifted_by_eV": {"-0.2": 8.64, "-0.1": 9.88, "+0.1": 7.23, "+0.2": 5.88}, "conductivity_over_the_bulk's_if_all_states_had_one_lifetime": 0.581}, "[1-210]": {"in_quanta_of_2e2_over_h_per_nm_of_width": 7.89, "per_area_of_the_cross_section_per_fOhm_m2": 0.732, "the_bulk's_per_fOhm_m2": 0.628, "over_the_bulk's": 1.17, "quanta_with_the_chemical_potential_shifted_by_eV": {"-0.2": 7.11, "-0.1": 7.66, "+0.1": 8.42, "+0.2": 7.09}, "conductivity_over_the_bulk's_if_all_states_had_one_lifetime": 0.663}}, "density_of_states_at_the_chemical_potential_per_eV_and_atom_of_the_conductor": 0.825, "the_bulk's_density_of_states": 0.384, "mean_of_the_two_faces'_work_functions_eV": 4.8, "excess_energy_eV_per_atom": 0.519, "excess_energy_per_nominal_surface_J_m2": 2.46}, "RPBE": {"lengths_scaled_by": 1.0061, "ballistic_conductance_along": {"[0001]": {"in_quanta_of_2e2_over_h_per_nm_of_width": 8.36, "per_area_of_the_cross_section_per_fOhm_m2": 0.766, "the_bulk's_per_fOhm_m2": 0.737, "over_the_bulk's": 1.04, "quanta_with_the_chemical_potential_shifted_by_eV": {"-0.2": 8.09, "-0.1": 9.49, "+0.1": 6.86, "+0.2": 5.45}, "conductivity_over_the_bulk's_if_all_states_had_one_lifetime": 0.557}, "[1-210]": {"in_quanta_of_2e2_over_h_per_nm_of_width": 7.58, "per_area_of_the_cross_section_per_fOhm_m2": 0.695, "the_bulk's_per_fOhm_m2": 0.604, "over_the_bulk's": 1.15, "quanta_with_the_chemical_potential_shifted_by_eV": {"-0.2": 6.83, "-0.1": 7.43, "+0.1": 8.01, "+0.2": 6.61}, "conductivity_over_the_bulk's_if_all_states_had_one_lifetime": 0.649}}, "density_of_states_at_the_chemical_potential_per_eV_and_atom_of_the_conductor": 0.852, "the_bulk's_density_of_states": 0.408, "mean_of_the_two_faces'_work_functions_eV": 4.57, "excess_energy_eV_per_atom": 0.425, "excess_energy_per_nominal_surface_J_m2": 1.96}, "PBEsol+SOC": {"lengths_scaled_by": 0.993, "ballistic_conductance_along": {"[0001]": {"in_quanta_of_2e2_over_h_per_nm_of_width": 8.65, "per_area_of_the_cross_section_per_fOhm_m2": 0.803, "the_bulk's_per_fOhm_m2": 0.757, "over_the_bulk's": 1.06, "quanta_with_the_chemical_potential_shifted_by_eV": {"-0.2": 8.58, "-0.1": 9.7, "+0.1": 7.25, "+0.2": 5.9}, "conductivity_over_the_bulk's_if_all_states_had_one_lifetime": 0.569}, "[1-210]": {"in_quanta_of_2e2_over_h_per_nm_of_width": 7.83, "per_area_of_the_cross_section_per_fOhm_m2": 0.727, "the_bulk's_per_fOhm_m2": 0.627, "over_the_bulk's": 1.16, "quanta_with_the_chemical_potential_shifted_by_eV": {"-0.2": 6.95, "-0.1": 7.56, "+0.1": 8.35, "+0.2": 6.99}, "conductivity_over_the_bulk's_if_all_states_had_one_lifetime": 0.654}}, "density_of_states_at_the_chemical_potential_per_eV_and_atom_of_the_conductor": 0.82, "the_bulk's_density_of_states": 0.385}}, "agreement_on_the_conductance_per_area": {"[0001]": {"range_across_methods_as_percent_of_their_mean": 9, "it_is": "within 3% of the bulk's in at least one method"}, "[1-210]": {"range_across_methods_as_percent_of_their_mean": 5, "it_is": "above the bulk's in every method"}}, "inside_the_film": {"about": "In r²SCAN. The shares of the conductance along [0001] weigh each state by its projections on the atoms' spheres, which favour d orbitals.", "layers": 6, "spacings_of_the_top_layers_in_the_bulk_and_here_A": [[0.934, 1.019], [1.868, 1.836], [0.934, 0.964]], "percent_of_the_conductance_by_layer_from_the_top": [["P", 3.9], ["Mo", 34.4], ["P", 1.9], ["Mo", 17.7], ["P", 2.2], ["Mo", 39.8]]}, "structure_in_r²SCAN": {"repeat_A": [[3.1801, 0.0, 0.0], [0.0, 3.2359, 0.0]], "currents'_directions": {"[0001]": [1.0, 0.0, 0.0], "[1-210]": [0.0, -1.0, 0.0]}, "atoms_A": [["Mo", 3.18, 0.0, 7.671], ["P", 1.59, -1.618, 8.332], ["Mo", 3.18, -1.618, 10.228], ["P", 1.59, 0.0, 11.192], ["Mo", 3.18, 0.0, 13.028], ["P", 1.59, -1.618, 14.047]]}, "run_times": ["r²SCAN relaxation of a bulk crystal, in VASP, 2 runs (2 atoms): 23 to 80 s each on 16 vCPUs (AMD EPYC).", "r²SCAN bands of a bulk crystal, in VASP (2 atoms): 307 s on 16 vCPUs (AMD EPYC).", "PBEsol relaxation of a bulk crystal, in VASP, 2 runs (2 atoms): 12 to 25 s each on 16 vCPUs (AMD EPYC).", "PBEsol bands of a bulk crystal, in VASP (2 atoms): 85 s on 16 vCPUs (Intel Xeon).", "RPBE relaxation of a bulk crystal, in VASP, 2 runs (2 atoms): 9 to 28 s each on 16 vCPUs (AMD EPYC).", "RPBE bands of a bulk crystal, in VASP (2 atoms): 112 s on 16 vCPUs (AMD EPYC).", "PBEsol bands with spin–orbit coupling of a bulk crystal, in VASP (2 atoms): 344 s on 16 vCPUs (AMD EPYC).", "PBEsol relaxation of a film, in VASP, 2 runs (6 atoms): 121 to 204 s each on 16 vCPUs (Intel Xeon).", "r²SCAN relaxation of a film, in VASP (6 atoms): 320 s on 16 vCPUs (AMD EPYC).", "r²SCAN single point of a film, in VASP, 2 runs (6 atoms): 355 to 553 s each on 16 vCPUs (AMD EPYC, Intel Xeon).", "r²SCAN bands of a film, in VASP (6 atoms): 2,144 s on 16 vCPUs (AMD EPYC).", "r²SCAN single point of a bulk crystal, in VASP (2 atoms): 281 s on 16 vCPUs (Intel Xeon).", "PBEsol bands of a film, in VASP (6 atoms): 1,419 s on 16 vCPUs (AMD EPYC).", "PBEsol single point of a bulk crystal, in VASP (2 atoms): 63 s on 16 vCPUs (Intel Xeon).", "RPBE bands of a film, in VASP (6 atoms): 1,060 s on 16 vCPUs (AMD EPYC).", "RPBE single point of a bulk crystal, in VASP (2 atoms): 49 s on 16 vCPUs (Intel Xeon).", "PBEsol bands with spin–orbit coupling of a film, in VASP (6 atoms): 5,940 s on 16 vCPUs (Intel Xeon)."]}